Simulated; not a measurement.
{"formula": "CdNiIO6", "space_group": "P-31c", "property": "effective masses", "method": {"name": "r²SCAN without spin–orbit coupling or phonons, as the bare bands' conductivity masses, averaged over each edge's carriers at 300 K", "program": "The DFT code and BoltzTraP2 26.3.1"}, "notes": ["A carrier's mass is the harmonic mean over directions.", "The distance to the next band is the least at one k-point, among the states within 0.1 eV of the edge.", "The masses are averaged over magnetic domains.", "The moments are held in their order, which a real crystal may have lost at 300 K. Another order, even of nearly the same energy, can halve or double a heavy mass.", "The remaining notes are on the crystal's structure and ground state.", "r²SCAN can choose the wrong magnetic order, or give one to a crystal that really has none."], "caution": "Some of these results are doubtful; see the notes after them.", "structure": {"cell": {"a": 5.04, "c": 9.725}, "sites": [["Cd", "2b", 0, 0, 0], ["Ni", "2c", "1/3", "2/3", 0.25], ["I", "2d", "2/3", "1/3", 0.25], ["O", "12i", 0.008, 0.3725, 0.6415]], "relaxed_in": "r²SCAN", "starting_structure": "a calculated one from the Alexandria database"}, "values": {"electron_mass_mₑ": 7.7, "electron_masses_by_direction_mₑ": {"in the ab plane": 6.4, "along c": 13}, "electron_density_of_states_mass_mₑ": 7.6, "effective_density_of_conduction_states_at_300_K_per_cm3": 5.3e+20, "distance_to_the_next_conduction_band_of_its_spin_eV": 0.01, "hole_mass_mₑ": 5.2, "hole_masses_by_direction_mₑ": {"in the ab plane": 4.8, "along c": 6.2}, "hole_density_of_states_mass_mₑ": 4.7, "effective_density_of_valence_states_at_300_K_per_cm3": 2.6e+20, "distance_to_the_next_valence_band_of_its_spin_eV": 0.05}, "ground_state": {"method": "r²SCAN", "program": "dft", "energy_above_hull_meV_per_atom": 0, "magnetic_order": "antiferromagnetic", "kind_of_order_is_decided_in_this_method": false}, "notes_on_the_results": {"notes": ["The gap of these bands, 0.68 eV, is well under HSE06's, 2.34, but HSE06 can overstate the gaps of such compounds, so either may be the nearer.", "The magnetic cell is twice as large as the crystal's primitive cell. That folds the bands, so the next band can be the same one, brought from another wavevector.", "The remaining notes are on the crystal's structure and ground state.", "In its magnetic order, a distortion strains the crystal by up to 2.0% and shifts atoms by up to 0.08 Å, which is averaged out in the structure that is given.", "Without a U, the gap in r²SCAN of a compound with moments on an open d shell can be several times too narrow."], "on_the_method": {"known_error": "We have no test on magnets or on bands as narrow as its electrons' and holes', whose masses depend strongly on the functional, and whose real carriers often hop as small polarons."}}, "run_times": {"this_property": ["r²SCAN single point with band energies, 5 runs (36 atoms, 300 k-points, spin-polarised): from 3.9 min (bands at 320 k-points) to 11 min (bands at 303 k-points) on 16 vCPUs, summing to 34 min.", "BoltzTraP2, band interpolation and Boltzmann transport (36 atoms, 8 bands, 352 irreducible k-points): 9 s on 4 vCPUs (AMD EPYC).", "Together these used 9.0 vCPU-hours."]}}